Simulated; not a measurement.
{"formula": "Mg3Au2Ga3", "space_group": "Cmcm", "property": "relaxed structure and formation energy", "method": {"name": "r²SCAN", "program": "our DFT code", "known_error": "On alloys and other crystals with few anions or none in our tests, it missed measured formation enthalpies by 0.05 eV per atom and volumes by 1.5% on average. Its competing phases and elements may have used any of our builds. Put on one zero, their energies agreed within 0.13 meV per atom in nine of ten, but about one magnetic run in fifty ended in another state."}, "notes": ["A learned potential took the relaxation's first steps, and DFT finished it. No distortion of lower symmetry was looked for, except any that an order of spins or orbitals brings, so the crystal may be unstable against one.", "The values with spin–orbit coupling rest on a further run, with no atom moved. All the others leave it out. In our tests on six compounds, our DFT code and VASP differed by 0.01 eV per atom on average in the coupling's effect on the formation energy.", "The hull is built from a list of measured and predicted phases of these elements, in the same method. Most of those were relaxed by a learned potential and then loosely by DFT, which in a few left the potential's cell as it was.", "In our tests the cohesive energies of 22 transition metals missed by 0.4 eV per atom on average, and a compound carries its elements' errors in proportion.", "The states at the Fermi level are averaged over about 0.1 eV.", "A label such as Mg1 counts that element's sites, in the structure's order.", "The formation energy is relative to hcp Mg, fcc Au and α-Ga.", "Our list of phases has no other structure of this formula, so none was compared."], "structure": {"cell": {"a": 4.231, "b": 9.784, "c": 14.47}, "sites": [["Mg", "4c", 0, 0.1573, 0.25], ["Mg", "8f", 0, 0.4271, 0.1193], ["Au", "8f", 0, 0.2863, 0.612], ["Ga", "4c", 0, 0.8779, 0.25], ["Ga", "8f", 0, 0.1195, 0.035]], "relaxed_in": "r²SCAN", "before_relaxation": {"source": "a calculated one from the Alexandria database", "space_group": "Cmcm", "cell": {"a": 4.279, "b": 9.896, "c": 14.573}, "sites": [["Mg", "4c", 0, 0.162, 0.25], ["Mg", "8f", 0, 0.4283, 0.1173], ["Au", "8f", 0, 0.2848, 0.6139], ["Ga", "4c", 0, 0.8861, 0.25], ["Ga", "8f", 0, 0.1194, 0.0354]]}}, "values": {"formation_energy_eV_per_atom": -0.357, "energy_above_hull_meV_per_atom": 24, "cohesive_energy_eV_per_atom": 2.92, "band_gap_eV": 0.0, "states_at_fermi_level_per_eV_per_atom": 0.3, "unenhanced_sommerfeld_coefficient_mJ_per_K2_per_mol_of_atoms": 0.7, "density_g_per_cm3": 7.5, "volume_Å3_per_atom": 18.72, "magnetic_order": "none", "formation_energy_with_spin_orbit_eV_per_atom": -0.374, "band_gap_with_spin_orbit_eV": 0.0, "states_at_fermi_level_with_spin_orbit_per_eV_per_atom": 0.3, "dimensions_of_bonding": 3, "is_polar": false, "nearest_neighbours_Å": {"Ga–Ga": 2.55, "Au–Ga": 2.56, "Mg–Ga": 2.73, "Mg–Au": 2.81}, "neighbours": {"Mg1": "5 Ga (1 at 2.73, 2 at 3.02 and 2 at 3.13 Å), 4 Au at 2.96 Å and 2 Mg at 3.25 Å", "Mg2": "3 Au (1 at 2.81 and 2 at 2.97 Å), 7 Ga at 2.88 to 3.25 Å and 1 Mg at 3.25 Å", "Au": "4 Ga (3 at 2.56 and 1 at 2.68 Å) and 5 Mg (1 at 2.81, 2 at 2.96 and 2 at 2.97 Å)", "Ga1": "2 Au at 2.56 Å and 7 Mg (1 at 2.73, 4 at 2.88 and 2 at 3.02 Å)", "Ga2": "1 Ga at 2.55 Å, 3 Au (2 at 2.56 and 1 at 2.68 Å) and 6 Mg at 3.08 to 3.25 Å"}, "shortest_distances_of_other_pairs_Å": {"Au–Au": 3.94}, "lowest_mixture_of_other_formulas": [{"formula": "MgAuGa", "space_group": "P-62m", "share_of_atoms": 0.589, "formation_energy_eV_per_atom": -0.447, "structure_is_from": "the Materials Project"}, {"formula": "MgGa2", "space_group": "P6_3/mmc", "share_of_atoms": 0.268, "formation_energy_eV_per_atom": -0.149, "structure_is_from": "the Materials Project"}, {"formula": "Mg5Au3", "space_group": "I4/mcm", "share_of_atoms": 0.143, "formation_energy_eV_per_atom": -0.542, "structure_is_from": "Alexandria"}], "energy_above_that_mixture_meV_per_atom": 24}, "notes_on_the_results": {"notes": ["The relaxed crystal is itself among the listed phases, one from Alexandria.", "No moments survive from a start with parallel spins."]}, "run_times": {"relaxation_and_ground_state": ["The learned potential PET-MAD, first guess at the structure, which DFT may not use (16 atoms): 16 s on 4 vCPUs (Intel Xeon).", "Our DFT code, r²SCAN single point, 4 runs (16 atoms): from 14 s (40 k-points, spin-polarised) to 48 s (324 k-points) on 4 vCPUs, summing to 1.8 min.", "Our DFT code, r²SCAN relaxation, 2 runs (16 atoms, 5 steps): 51 s (180 k-points) and 94 s (324 k-points) on 4 vCPUs (Intel Xeon 6975P-C).", "Our DFT code, r²SCAN single point with band energies (16 atoms, 160 k-points, bands at 147 k-points): 74 s on 4 vCPUs (Intel Xeon 6975P-C).", "Our DFT code, r²SCAN single point with density of states (16 atoms, 54 k-points, 432-point k-mesh for the density of states): 33 s on 4 vCPUs (Intel Xeon 6975P-C).", "Our DFT code, r²SCAN+SOC single point with density of states (16 atoms, 54 k-points, 432-point k-mesh for the density of states): 75 s on 4 vCPUs (Intel Xeon 6975P-C).", "Together these used 30 vCPU-minutes."]}}